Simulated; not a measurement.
{"film": "amorphous In–Ga–Zn oxide (In:Ga:Zn = 10:1:1)", "defect": "one H in an oxygen vacancy", "method": "Plane-wave PAW DFT in VASP 6.6.1, with the potentials In_d, Ga_d_GW, Zn, O and H, at 450 eV, in a periodic amorphous cell of about 72 metal atoms, made self-consistent at the one k-point (¼, ¼, ¼). Each run begins with a rough one in PBEsol, which in a charged cell gives a BRMIX warning, as it starts from neutral atoms. Every run is a single point at a structure that r²SCAN relaxed in our DFT code, in a cell that a learned potential had quenched. A defect's structure is a minimum from a search about one site. It needn't be the lowest there, nor its charge the stable one. The cell has one defect for about 100 O, and a uniform background cancels any charge. Its O are matched to the perfect film's by the least movement, which also names any vacant site, and a distance from the defect is from the nearest of that site and its H. r²SCAN and LAK are meta-GGAs, and HSE06 is a screened hybrid. A shift is a core electron's binding energy, as XPS sees it, less its element's mean in the perfect cell. An initial-state shift has no hole, and is that of the depth of r²SCAN's 1s level, for the metals too. A shift with the hole comes from the cost in total energy of taking an electron from one atom's O 1s, In 3d, Ga 2p or Zn 2p shell and out of the cell, while the valence electrons relax, without spin, and the atoms and the other core electrons are held. That cost less the 1s level's depth is set against its mean over eight O, or two atoms of that metal, drawn at random from the perfect cell, and the difference is added to the initial-state shift. A defect's cell is aligned with the perfect one on the levels of the half of the atoms that lie furthest from the defect. The atoms described are any hydroxyl's O, the nearest metal to any H on metal and, where electrons are trapped, the nearby metal or pair of metals whose spheres gain most s electrons in r²SCAN. Beside an H, those must also match the metals that hold the electrons in our DFT code. If that leaves no O or no metal, the most changed one is added, which is that within 4 Å whose 1s level the defect moves most, up or down. In, Ga and Zn count as bonded to O within 2.65, 2.35 and 2.5 Å, and to H within 2.45, 2.2 and 2.25, and H to O within 1.3.", "film's_making": "The film is modelled by 7 cubic, periodic and stoichiometric cells of 177 atoms, with no surface and no hydrogen of their own. A learned potential cooled each from a melt, at 30 K/ps from 1,900 to 700 K, at no pressure. Most compositions were cooled more slowly, but those like this one then tend to crystallise. 1 more of this film's cells was dropped for beginning to crystallise. r²SCAN relaxed the cells to zero pressure, though a cube keeps a shear stress of about 1 GPa, and aged them: it put a vacancy (neutral, and +2) or a proton at each O, or a hydride beside each metal atom, relaxed, undid that and relaxed again, and kept any form that was over 0.04 eV lower with no O–O or metal–metal bond. A wider search can still find lower ones. A sputtered or ALD film isn't made so, and its structure may differ.", "known_errors": "An initial-state shift can have the wrong sign beside a defect: in our first 450 or so defects, r²SCAN's hole added 0.4 to 1.0 eV at a hydroxyl, and took 0.3 to 1.0 eV from a metal with trapped electrons, 0.2 ± 0.1 from a hydride's metal and 0.1 ± 0.2 from an O beside a vacancy. Beside a charged defect that was alone, with no free carriers, the shifts would be roughly 0.2 eV higher for each positive charge and lower for each negative one, which can be 100% of them, and that isn't added. The few drawn atoms leave the zero of the shifts with a hole unsure by about 0.04 eV, or 8% of a shift of 0.5 eV. In five defects' cells, a cutoff of 600 eV or four k-points moved r²SCAN's shifts by at most 0.01 eV, or 2% of their mean size. Between gases, such shifts were within about 5% of those of PySCF with all electrons, though each metal had only two or three gases. No larger cell was tried, and no second code has repeated a film.", "lab_check": "Against hydroxyls' measured O 1s shifts in eight crystalline hydroxides and oxyhydroxides, r²SCAN's were 14% (0.16 eV) off on average, mostly too small, which passes our bar of 25%. LAK's and HSE06's were 12% off. In amorphous InGaZnO₄, ZnGa₂O₄ and ZnAl₂O₄, seven separations of O 1s from a metal's line, less the same in that metal's own oxide, were 92% (0.23 eV) off in r²SCAN, which misses that bar, though the sources themselves scatter by 0.1 to 0.3 eV. The shifts of metal–metal bonds in GaSe and InSe had the right sign and were 33% too small, but are too few for a test. No shift at a vacancy or a hydride was checked.", "series": "XPS shifts: single H atoms in oxygen vacancies in amorphous In–Ga–Zn oxide (In:Ga:Zn = 10:1:1)", "cell": {"name": "cell 3, site 150", "atoms_with_no_defect": "In60 Ga6 Zn6 O105", "side_Å": 13.24, "film's_density_g/cm³": 6.57}, "charge": "−1", "hydrogen_is": "H on metal", "metals_about_the_vacant_site_in_the_perfect_film": "In3Zn", "atoms_within_4_Å_of_the_defect_or_described_below,_by_their_numbers_in_this_cell,_xyz_in_Å": "the vacant site: 1.68 -0.55 3.13; H 176: 0.00 0.00 0.00; In 26: 1.07 -1.17 1.72; In 13: -1.61 0.89 0.17; Zn 70: 0.25 -0.20 -1.85; In 53: 2.70 -1.92 4.08; O 78: 1.68 0.86 1.52; In 21: 1.19 1.63 3.40; O 82: -1.75 -0.66 -1.60; O 147: -0.56 0.65 3.90; O 156: 2.50 0.24 -1.38; O 121: 2.84 1.54 4.73; O 118: 0.67 2.59 -1.42; O 124: -0.86 2.66 1.18; O 127: -0.79 -2.09 2.18; O 110: 0.89 -2.05 -2.11; O 141: 1.62 -3.67 3.35; O 76: 4.06 -2.55 2.47; O 74: 1.86 -2.55 0.40; In 19: 1.34 2.88 0.57; O 166: 1.73 -1.63 6.24; O 140: 4.67 0.56 2.08; O 153: -2.86 0.17 1.77; In 41: -1.70 -1.03 3.76; O 146: -2.71 1.91 -1.29; O 98: 0.77 0.80 -3.52; In 30: 4.23 2.35 3.14; In 9: 0.61 -3.77 -0.75; O 97: -1.02 -2.71 4.94; O 158: 2.33 3.31 2.46; Ga 61: 4.16 0.80 5.96", "about_this_form": ["A wider search in r²SCAN has since found a lower form at this site and charge.", "In r²SCAN this form's highest filled level lies over the conduction edge or within 0.3 eV of it, so in a larger cell the band may take its electrons.", "Its H is bonded as at charge +1, and metals nearby trap the two further electrons. Except in Ga-rich films with no In, such forms nearly always lie over their site's form at +1 in HSE06, even with the Fermi level at the conduction edge."], "atoms": [{"line": "O 1s of atom 127", "is": "the most changed O within 4 Å", "neighbours_(and_how_many_O_each_metal_has)": "Zn at 1.96 Å (5 O), In at 2.11 Å (6 O), In at 2.13 Å (3 O)", "from_the_defect_Å": 3.06, "in_the_perfect_film": "Zn at 1.95 Å (5 O), In at 2.10 Å (4 O), In at 2.12 Å (6 O), In at 2.43 Å (6 O)", "moved_from_there_Å": 0.25, "initial-state_shift_in_r²SCAN_eV": -0.08, "of_which_the_change_from_the_perfect_film_eV": -0.25, "shift_with_the_hole_eV": {"r²SCAN": -0.32, "LAK": -0.36, "HSE06": -0.39}}, {"line": "In 3d of atom 13", "is": "the nearest metal to an H on metal", "neighbours": "O at 2.10, 2.16, 2.17 and 2.36 Å; H at 1.85 Å; nearest metal Zn at 2.96 Å", "from_the_defect_Å": 1.85, "in_the_perfect_film": "O at 2.10, 2.11, 2.14, 2.16 and 2.26 Å; nearest metal Zn at 3.00 Å", "moved_from_there_Å": 0.06, "initial-state_shift_in_r²SCAN_eV": 0.4, "of_which_the_change_from_the_perfect_film_eV": 0.47, "shift_with_the_hole_eV": {"r²SCAN": 0.18, "LAK": 0.19, "HSE06": 0.19}}, {"line": "In 3d of atom 53", "is": "a metal with a share of the trapped electrons", "neighbours": "O at 2.17, 2.19, 2.20 and 2.39 Å; nearest metal In at 2.97 Å", "from_the_defect_Å": 1.95, "in_the_perfect_film": "O at 2.05, 2.13, 2.15, 2.15 and 2.29 Å; nearest metal Zn at 2.98 Å", "moved_from_there_Å": 0.11, "s_electrons_gained_in_r²SCAN": 0.15, "initial-state_shift_in_r²SCAN_eV": 0.2, "of_which_the_change_from_the_perfect_film_eV": 0.09, "shift_with_the_hole_eV": {"r²SCAN": -0.66, "LAK": -0.71, "HSE06": -0.76}}, {"line": "In 3d of atom 26", "is": "a metal with a share of the trapped electrons", "neighbours": "O at 2.07, 2.13 and 2.13 Å; H at 2.34 Å; nearest metal In at 2.97 Å", "from_the_defect_Å": 1.66, "in_the_perfect_film": "O at 2.03, 2.05, 2.08 and 2.10 Å; nearest metal In at 3.37 Å", "moved_from_there_Å": 0.43, "s_electrons_gained_in_r²SCAN": 0.06, "initial-state_shift_in_r²SCAN_eV": 0.54, "of_which_the_change_from_the_perfect_film_eV": 0.49, "shift_with_the_hole_eV": {"r²SCAN": -0.25, "LAK": -0.32, "HSE06": -0.31}}], "other_atoms_within_4_Å": {"columns": "the atom (and its neighbours), its distance from the defect in Å, its initial-state shift in r²SCAN, and the change in that from the perfect film, in eV", "rows": ["Zn 70 (4 O and 1 H, was 5 O) 1.87 0.48 0.51", "O 78 (In3, was In3Zn) 2.15 0.02 -0.15", "In 21 (5 O) 2.26 0.13 0.32", "O 82 (In3Zn) 2.47 -0.32 -0.04", "O 147 (In3) 2.66 -0.12 -0.13", "O 156 (In3Zn) 2.86 -0.13 0.08", "O 121 (In3Ga) 2.88 0.24 0.07", "O 118 (In3) 3.03 -0.48 -0.04", "O 124 (In2Ga) 3.03 0.03 0.16", "O 110 (In2Zn2) 3.07 0.06 0.07", "O 141 (In3Zn) 3.13 -0.25 -0.01", "O 76 (In3) 3.18 -0.81 0.00", "O 74 (In3) 3.19 -0.16 -0.08", "In 19 (6 O) 3.23 -0.19 -0.02", "O 166 (In4) 3.29 -0.12 -0.10", "O 140 (In3) 3.36 -0.28 -0.05", "O 153 (In3Ga) 3.37 0.34 0.03", "In 41 (6 O) 3.47 -0.05 -0.04", "O 146 (In3) 3.56 -0.62 0.05", "O 98 (In3Zn) 3.69 0.28 0.10", "In 30 (6 O) 3.87 0.09 0.13", "In 9 (5 O) 3.89 -0.22 0.14", "O 97 (In4) 3.90 -0.04 0.01", "O 158 (In4, was In3) 3.98 0.02 0.03", "Ga 61 (5 O) 3.99 0.30 0.06"]}, "initial-state_shifts_in_r²SCAN_of_the_cell's_104_O": {"mean_change_from_the_perfect_film_of_the_19_within_4_Å_eV": -0.01, "greatest_eV": {"here": 1.2, "at_the_same_sites_in_the_perfect_film": 1.23}, "number_over_+0.8_eV": {"here": 1, "at_the_same_sites_in_the_perfect_film": 1}}, "rough_addition_to_the_shifts_beside_the_defect_if_it_were_alone,_with_no_background_or_free_carriers,_as_a_point_charge_in_the_film's_calculated_static_permittivity_eV": -0.18, "mean_seconds_for_one_hole_on_16_vCPUs,_with_the_last_two_starting_from_r²SCAN's_orbitals": {"the start in PBEsol": 280, "r²SCAN": 390, "LAK": 520, "HSE06": 2894}, "run_times": ["r²SCAN ground state, with core levels and field gradients, in VASP, 2 runs (177 atoms): 698 to 732 s each on 16 vCPUs (AMD EPYC).", "single points with a core hole in r²SCAN, then LAK, then HSE06, in VASP, 4 runs (177 atoms): 3,180 to 5,181 s each on 16 vCPUs (AMD EPYC, Intel Xeon).", "LAK ground state, with core levels and field gradients, in VASP (177 atoms): 575 s on 16 vCPUs (AMD EPYC).", "HSE06 ground state, with core levels and field gradients, in VASP (177 atoms): 3,572 s on 16 vCPUs (AMD EPYC)."]}